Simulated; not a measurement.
{"formula": "K3HfS3", "space_group": "C2/m", "property": "band gap", "method": {"name": "HSE06, without phonons or spin–orbit coupling, but for the values that name the coupling", "program": "dft", "known_error": "In our tests on 27 semiconductors to which it gave under 1 eV, HSE06 missed the measured gap by 0.2 eV on average."}, "notes": ["HSE06's band edges were sought on its k-mesh, at points where the ground state's bands lie at or near their edges, and where its own levels pointed to a narrower gap. So a place that symmetry doesn't fix is usually taken from those bands, and is only rough.", "The change that spin–orbit coupling makes to the gap is from HSE06 made self-consistent with it.", "Coordinates of k are in the reciprocal axes of the conventional cell."], "structure": {"cell": {"a": 8.639, "b": 12.892, "c": 7.609, "beta": 101.01}, "sites": [["K", "4g", 0, 0.1716, 0], ["K", "4h", 0, 0.2638, 0.5], ["K", "4i", 0.3888, 0, 0.1508], ["Hf", "4i", 0.1742, 0, 0.64], ["S", "4i", 0.097, 0, 0.3078], ["S", "8j", 0.2004, 0.3487, 0.2202]], "relaxed_in": "r²SCAN+rVV10", "starting_structure": "a calculated one from the Alexandria database"}, "values": {"band_gap_eV": 0.78, "gap_type": "indirect", "valence_top_at": "zone-boundary point k = (0.5, 0.5, 0)", "conduction_bottom_at": "Γ", "least_direct_gap_eV": 1.0, "least_direct_gap_at": "near k = (0.38, 0, 0.04)", "band_gap_with_spin_orbit_eV": 0.78, "least_direct_gap_with_spin_orbit_eV": 1.0}, "ground_state": {"method": "r²SCAN+rVV10", "program": "dft", "energy_above_hull_meV_per_atom": 62, "band_gap_eV": 0.54, "band_gap_with_spin_orbit_eV": 0.54, "magnetic_order": "none"}, "run_times": {"this_property": ["HSE06 single point with band energies (14 atoms, 48 k-points, bands at 5 k-points): 25 s on 32 vCPUs (AMD EPYC).", "HSE06 single point with band energies (14 atoms, 12 k-points, bands at 1 k-point): 11 s on 16 vCPUs (AMD EPYC).", "HSE06+SOC single point with band energies (14 atoms, 12 k-points, bands at 1 k-point): 62 s on 32 vCPUs (Intel Xeon).", "Together these used 49 vCPU-minutes."]}}